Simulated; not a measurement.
{"defect": "interstitial O", "place": "5.4 Å into the GaN from interface 2, the N face, (000-1), of GaN under HfO₂", "stack": "HfO₂ on GaN(0001)", "series": ["interstitial O in a stack of HfO₂ on GaN(0001), by its depth at interface 1, the Ga face, (0001), of GaN under HfO₂"], "model": "The clean cell has 263 atoms and is 11.5 × 11.5 Å in the plane. It repeats 13 Å of GaN and 10 Å of amorphous HfO₂, with no vacuum. The cell is a periodic stack of 13 Å of GaN(0001), at its own r²SCAN lattice in the plane, and 10 Å of amorphous HfO₂, of about 9.7 g/cm³. The channel's two faces have 14 Ga–O, 12 N–Hf, 3 N–H and 1 Ga–H bonds. The film has just enough oxygen to close every shell. The learned potentials NEP89 and PET-MAD melted the film and cooled it over about 110 ps, with restraints that kept the faces' chosen bonds, the layers and a small dipole, and kept it from crystallising. It was chosen from several such quenches for a clean gap and a weak field in the channel, in r²SCAN. r²SCAN made and undid 12 defects in it, to let it settle, and relaxed its atoms and its period. A real interface has many local structures, and this is only one model.", "method": "Plane-wave PAW DFT in our DFT code, with waves that fade out about a cutoff of 510 eV and end at 561, the one k-point (¼, ¼, ¼) and 0.01 eV of Gaussian smearing. The meta-GGA r²SCAN and the screened hybrid HSE06 each relaxed all the atoms, at a fixed lattice. The learned potential PET-MAD, which knows no charge, relaxed 80 starts near this site and proposed 32 forms. Rough neutral single points, and then the relaxed states' orbitals, suggested which charges could be stable with the Fermi level between about -0.2 and 3.5 eV on HSE06's scale below. No charge past ±4 was tried, nor past ±2 in a cell that differs from the clean one only by an O atom or an added H. r²SCAN relaxed the likeliest forms, and some that were built by rule, with the charge +2, +1 or 0. In each charge that it held, it also relaxed any new form among the lowest two that another learned potential found from those forms and 32 or more distortions. That search had two rounds, whose starts and forms are counted together, repeats included. The second had more and other distortions, and handed up to twice as many forms to r²SCAN. HSE06 relaxed the lowest of them and further starts, with the charge +2, +1 or 0. Each charge's lowest state was then solved again, in every functional, with a free spin and a search for lower electronic states. A charge counts only if it stays at the defect. Its periodic images are removed by this study's own solution of Komsa and Pasquarello's model, with a Gaussian charge and a fitted dipole between layers of calculated permittivity, lined up at the far atoms. As a check, HSE06 relaxed each state again in a cell of twice the area, without that search. A layer's band edges are calculated apart, in the same functional on a k-mesh, and lined up by the potential at its inner atoms. They are the bulk material's, and lack a thin layer's confinement, though a monolayer's are those of the lone sheet. A crystal's have r²SCAN's shift from spin–orbit coupling, which nothing else has, and a glass's lie in the tails of its bands. No energy has vibrations or temperature.", "known_errors": "Against 10 measured levels of dangling bonds at Si and SiC under SiO₂, HSE06 was 0.58 eV off on average (28% of the gap). That failed our check, as it did no better between like cases than predicting no change. On Si its +1/0 levels were on average 0.31 eV too low (28%), and its 0/−1 levels 0.13 eV too high (12%). On SiC those of a C adatom over a second-layer C, which may not be the measured centre, were 2.01 eV too high (62%). On the hollow site, which was tried afterwards, its +1/0 level was 0.43 eV too low (13%), and its 0/−1 level 0.92 eV too high (28%). Against 46 measured levels of main-group defects in bulk crystals, placed in the middle of such stacks' channels, HSE06 gave a value for 43, and was 0.13 eV off on average (7% of the gap). That missed our marks, but beat predicting no change between like cases. Against 24 measured levels of transition metals placed likewise, HSE06 was 0.18 eV off on average (13% of the gap). That passed our check. Against 9 measured levels in insulators, which are less surely assigned, HSE06 gave a value for 7, and was 0.54 eV off on average (8% of the insulator's calculated gap), mostly too low. That missed our marks, but beat predicting no change between like cases. Against 36 measured valence offsets at insulators, HSE06 was 0.73 eV off on average (36% of their size), mostly too low. That missed our marks, but beat predicting no change between like cases. HSE06's isotropic hyperfine couplings were a median of 22% from 9 measured ones. That missed our marks, but beat predicting no change between like cases. This stack's HSE06 barrier for holes from GaN into amorphous HfO₂, at its (0001) face, is 0.45 eV (75%) over the median of 5 laboratories' measurements, which span 1.1 eV. This stack's HSE06 barrier for holes from GaN into amorphous HfO₂, at its (000-1) face, is 0.71 eV (51%) under one laboratory's measurement. A 4×4 k-mesh moved r²SCAN's formation energies of seven defects by up to 0.03 eV (about 1%) in a stack on Si that is 12 Å wide, and a Si vacancy's by 0.18 eV (about 5%) in one of 11 Å. The search for forms had one round unless the method says two, and it can miss a lower one, above all in a glass. After one round, a harder search put some charge over 0.1 eV lower in r²SCAN in 18 of 70 random defects, by 0.55 eV on average (19% of those formation energies) and up to 1.3. After two, a third round did so in 8 of 50 others, by 0.47 eV on average (23% of those formation energies) and up to 1.0. A state with fewer than two unpaired electrons had our DFT code's light search for lower electronic states, and its standard one lowered none of 180 such states. In 139 defects, VASP's r²SCAN levels on the same structures differed by 0.02 eV on average (0.8% of the first layer's HSE06 gap).", "notes": ["In HSE06 these atoms have left their sites in the clean stack, by up to 2.5 Å: in charge +2 and +1, N64. The energies and levels of such a charge include that rearrangement.", "In HSE06's charge +2 and +1 the added atom has pushed one of the stack's own over 2 Å away. The place given is the added atom's, and the trap may lie several Å from it."], "conventions": "Edges, levels and orbitals count from each functional's own valence edge of GaN, where that layer comes nearest to the defect. A formation energy has the Fermi level there, and exchanges atoms with O₂ molecules. Atoms keep their numbers in the clean stack. The near atoms' places count from the defect's centre, with z across the layers. Each is at its periodic image nearest that, so a bond may cross the cell's edge. An IAO charge is an atom's charge in our DFT code's intrinsic atomic orbitals. A distortion includes any shift of whole layers against each other, which so small a cell can exaggerate.", "band_edges_eV": {"HSE06": {"GaN": {"valence": 0.0, "conduction": 3.21}, "amorphous HfO₂": {"valence": -0.63, "conduction": 4.93}}, "HISS": {"GaN": {"valence": 0.0, "conduction": 4.06}, "amorphous HfO₂": {"valence": -0.77, "conduction": 5.58}}, "TASK": {"GaN": {"valence": 0.0, "conduction": 3.11}, "amorphous HfO₂": {"valence": -0.5, "conduction": 4.82}}, "r²SCAN": {"GaN": {"valence": 0.0, "conduction": 2.36}, "amorphous HfO₂": {"valence": -0.43, "conduction": 4.01}}, "G₀W₀ from HSE06, in the bulk crystal, on HSE06's scale, with no like correction to the defect's levels": {"known_error": "G₀W₀'s edges aren't shown to be better than the hybrids'. It has no vertex terms or vibrations, its gap of Si is 1.41 eV, or 26% over the 1.12 measured at room temperature, and a start from r²SCAN made seven crystals' gaps 6 to 15% narrower.", "GaN": {"valence": -0.8, "conduction": 3.11}}}, "lowest held charges as the Fermi level rises through the gap of GaN": {"HSE06": ["+2", "0"], "HISS": ["+2", "0"], "TASK": ["+2", "0"], "r²SCAN": ["+2", "0"]}, "charge_transition_levels": [{"charges": "+2/+1", "eV": {"HSE06": 1.51, "HISS": 1.89, "TASK": 1.21, "r²SCAN": 1.0}, "against GaN": {"in the gap": ["HSE06", "HISS", "TASK", "r²SCAN"]}, "in_HSE06": {"both_charges_can_be_the_lowest": false, "mass_weighted_distortion_angstrom_root_u": 2.4, "from the edges of GaN, eV": {"over_valence": 1.51, "under_conduction": 1.7}, "from the edges of amorphous HfO₂, eV": {"over_valence": 2.14, "under_conduction": 3.42}, "at the fixed atoms of charge +2": {"vertical_level_eV": 2.38, "relaxation_energy_eV": 0.87}, "at the fixed atoms of charge +1": {"vertical_level_eV": 0.66, "relaxation_energy_eV": 0.85}, "eV in a cell of twice the area": 1.47}}, {"charges": "+2/0", "eV": {"HSE06": 1.41, "HISS": 1.84, "TASK": 1.04, "r²SCAN": 0.91}, "against GaN": {"in the gap": ["HSE06", "HISS", "TASK", "r²SCAN"]}, "in_HSE06": {"both_charges_can_be_the_lowest": true, "mass_weighted_distortion_angstrom_root_u": 20.2, "note": "The two charges differ in their bonds, so the distortion and any relaxation energy include that rebonding, which may have a barrier.", "from the edges of GaN, eV": {"over_valence": 1.41, "under_conduction": 1.8}, "from the edges of amorphous HfO₂, eV": {"over_valence": 2.04, "under_conduction": 3.52}, "eV in a cell of twice the area": 1.39}}, {"charges": "+1/0", "eV": {"HSE06": 1.31, "HISS": 1.78, "TASK": 0.88, "r²SCAN": 0.81}, "against GaN": {"in the gap": ["HSE06", "HISS", "TASK", "r²SCAN"]}, "in_HSE06": {"both_charges_can_be_the_lowest": false, "mass_weighted_distortion_angstrom_root_u": 20.0, "note": "The two charges differ in their bonds, so the distortion and any relaxation energy include that rebonding, which may have a barrier.", "from the edges of GaN, eV": {"over_valence": 1.31, "under_conduction": 1.9}, "from the edges of amorphous HfO₂, eV": {"over_valence": 1.94, "under_conduction": 3.62}, "at the fixed atoms of charge +1": {"vertical_level_eV": 2.98, "relaxation_energy_eV": 1.67}, "at the fixed atoms of charge 0": {"vertical_level_eV": -0.22, "relaxation_energy_eV": 1.53}, "eV in a cell of twice the area": 1.3}}], "U = E(q+1) + E(q−1) − 2E(q), in eV, by q": {"+1": {"HSE06": -0.2, "HISS": -0.11, "TASK": -0.33, "r²SCAN": -0.19}}, "charge_states": [{"charge": "+2", "formation_energy_eV": {"HSE06": -1.1, "HISS": -2.04, "r²SCAN": -0.23}, "in_HSE06": {"net_spin_moment_mu_B": 2, "atoms": [{"atom": "O264", "bonds_angstrom": {"Ga79": 1.951, "Ga78": 2.033, "Ga82": 2.043, "Ga49": 2.05}, "bond_angles_degrees": [100.6, 109.9, 110.7, 110.9, 112.0, 112.4], "iao_charge": -0.7}, {"atom": "N94", "bonds_angstrom": {"N64": 1.257, "Ga110": 1.978, "Ga119": 1.98}, "bond_angles_degrees": [112.6, 113.9, 133.5], "iao_charge": -0.28, "iao_charge_in_the_clean_stack": -0.86}, {"atom": "N64", "bonds_angstrom": {"N94": 1.257, "Ga79": 1.949, "Ga109": 1.969}, "bond_angles_degrees": [109.9, 111.1, 138.9], "iao_charge": -0.29, "iao_charge_in_the_clean_stack": -0.85}, {"atom": "Ga49", "bonds_angstrom": {"N33": 1.896, "N37": 1.897, "N34": 1.916, "O264": 2.05}, "bond_angles_degrees": [101.0, 103.6, 105.4, 113.0, 114.7, 116.8], "iao_charge": 0.9, "iao_charge_in_the_clean_stack": 0.85}, {"atom": "Ga78", "bonds_angstrom": {"N63": 1.905, "N73": 1.907, "N93": 1.944, "O264": 2.033}, "bond_angles_degrees": [104.3, 106.6, 110.1, 110.7, 110.8, 114.1], "iao_charge": 0.92, "iao_charge_in_the_clean_stack": 0.85}, {"atom": "Ga82", "bonds_angstrom": {"N68": 1.902, "N69": 1.906, "N97": 1.938, "O264": 2.043}, "bond_angles_degrees": [104.9, 107.5, 109.5, 110.0, 110.9, 113.6], "iao_charge": 0.92, "iao_charge_in_the_clean_stack": 0.86}, {"atom": "Ga79", "bonds_angstrom": {"N74": 1.88, "N65": 1.881, "N64": 1.949, "O264": 1.951}, "bond_angles_degrees": [87.3, 107.0, 107.5, 116.2, 116.6, 116.9], "iao_charge": 0.92, "iao_charge_in_the_clean_stack": 0.85}, {"atom": "Ga109", "bonds_angstrom": {"N97": 1.897, "N93": 1.903, "N124": 1.924, "N64": 1.969}, "bond_angles_degrees": [94.5, 95.8, 114.3, 114.5, 116.3, 117.5], "iao_charge": 0.87, "iao_charge_in_the_clean_stack": 0.85}], "new_bonds_angstrom": {"Ga49–O264": 2.05, "N64–N94": 1.26, "N64–Ga109": 1.97, "Ga78–O264": 2.03, "Ga79–O264": 1.95, "Ga82–O264": 2.04}, "broken_bonds_angstrom": {"Ga49–N64": 4.55, "N64–Ga78": 3.22, "N64–Ga82": 3.26, "Ga79–N94": 2.67, "N94–Ga109": 2.67}, "largest_move_of_a_host_atom_angstrom": {"within 5 Å": 2.55, "beyond": 0.34}, "hirshfeld_spins": {"N94": 0.73, "N64": 0.72}, "hyperfine_couplings_MHz": [{"atom": "Ga79", "isotope": "Ga-69", "isotropic": 90.9, "principal_values": [79.0, 80.6, 113.0]}, {"atom": "Ga109", "isotope": "Ga-69", "isotropic": 52.7, "principal_values": [41.4, 41.5, 75.2]}, {"atom": "Ga110", "isotope": "Ga-69", "isotropic": 39.3, "principal_values": [27.9, 28.0, 62.1]}, {"atom": "Ga119", "isotope": "Ga-69", "isotropic": 38.3, "principal_values": [26.7, 27.0, 61.3]}], "localised_orbitals": [{"eV": -0.75, "spin": "up", "filling": 1.0, "share_on_the_near_atoms": 0.28, "largest_shares": {"N94": 0.2, "N64": 0.16, "N93": 0.04, "N134": 0.04}}], "included_correction_for_periodic_images_eV": 0.34, "near_atoms_angstrom": {"N73": [0.18, 0.63, 0.75], "Ga58": [0.15, 0.59, -1.23], "Ga88": [-0.27, -1.17, 1.41], "N43": [-0.25, -1.21, -1.82], "Ga78": [1.93, 1.02, 1.39], "Ga89": [-1.14, 1.9, 1.4], "N70": [-2.02, -1.68, 0.75], "N61": [1.05, -2.44, 0.78], "N44": [-1.15, 1.88, -1.85], "N33": [1.91, 1.08, -1.86], "Ga55": [-2.02, -1.68, -1.22], "Ga46": [1.06, -2.46, -1.17], "N71": [-2.9, 1.38, 0.76], "N63": [3.28, -0.15, 0.73], "Ga56": [-2.9, 1.37, -1.2], "Ga48": [3.27, -0.17, -1.24], "O264": [2.43, 2.84, 0.64], "N74": [-0.72, 3.67, 0.7], "Ga49": [2.38, 2.86, -1.41], "N93": [1.96, 1.04, 3.34], "Ga79": [1.06, 4.16, 1.05], "N34": [1.07, 4.18, -1.87], "N64": [1.4, 3.8, 2.93], "Ga109": [2.6, 2.7, 4.04], "Ga82": [4.24, 3.42, 1.38], "Ga119": [-1.03, 3.66, 4.19], "N37": [4.16, 3.41, -1.81], "N94": [0.67, 4.52, 3.67], "N65": [1.96, -5.51, 0.73], "N68": [5.48, 2.13, 0.74], "N97": [4.21, 3.39, 3.32], "Ga110": [1.94, -5.2, 4.07], "N69": [4.59, 5.19, 0.74], "N124": [2.35, 2.91, 5.93]}}, "change of HSE06's formation energy in a cell of twice the area, eV": 0.05, "higher_forms_without_the_electronic_search": {"HSE06": [{"eV_higher": 0.06, "net_spin_moment_mu_B": 2, "new_bonds_angstrom": {"Ga49–O264": 2.11, "N64–N93": 1.25, "N64–Ga109": 1.96, "N64–Ga118": 1.96, "Ga78–O264": 1.96, "Ga79–O264": 2.04, "Ga82–O264": 2.03}, "broken_bonds_angstrom": {"Ga49–N64": 5.37, "N64–Ga78": 2.78, "N64–Ga79": 3.63, "N64–Ga82": 4.01, "N93–Ga109": 2.68, "N93–Ga118": 2.74}}], "r²SCAN": [{"eV_higher": 0.06, "net_spin_moment_mu_B": 2, "new_bonds_angstrom": {"Ga49–O264": 2.04, "N64–N93": 1.27, "N64–Ga109": 1.97, "Ga78–O264": 1.96, "Ga79–O264": 2.04, "Ga82–O264": 2.04}, "broken_bonds_angstrom": {"Ga49–N64": 4.53, "N64–Ga79": 3.21, "N64–Ga82": 3.24, "Ga78–N93": 2.71, "N93–Ga109": 2.65}}, {"eV_higher": 0.1, "net_spin_moment_mu_B": 2, "new_bonds_angstrom": {"Ga49–O264": 2.12, "N64–N94": 1.26, "N64–Ga110": 1.97, "Ga78–O264": 2.04, "Ga79–O264": 1.96, "Ga82–O264": 2.03}, "broken_bonds_angstrom": {"Ga49–N64": 4.82, "N64–Ga78": 3.95, "N64–Ga82": 3.58, "Ga79–N94": 2.78, "N94–Ga110": 2.68}}, {"eV_higher": 0.66, "net_spin_moment_mu_B": 0, "new_bonds_angstrom": {"Ga49–O264": 2.05, "N64–N94": 1.26, "N64–Ga109": 1.95, "Ga78–O264": 2.04, "Ga79–O264": 1.96, "Ga82–O264": 2.03}, "broken_bonds_angstrom": {"Ga49–N64": 4.58, "N64–Ga78": 3.26, "N64–Ga82": 3.29, "Ga79–N94": 2.67, "N94–Ga109": 2.68}}, {"eV_higher": 0.8, "net_spin_moment_mu_B": 0, "new_bonds_angstrom": {"Ga58–O264": 2.05, "N73–N104": 1.26, "N73–Ga118": 1.96, "Ga78–O264": 2.04, "Ga88–O264": 2.01, "Ga89–O264": 1.96}, "broken_bonds_angstrom": {"Ga58–N73": 4.58, "N73–Ga78": 3.25, "N73–Ga88": 3.24, "Ga89–N104": 2.67, "N104–Ga118": 2.66}}, {"eV_higher": 1.96, "net_spin_moment_mu_B": 0, "new_bonds_angstrom": {"N1–Hf250": 2.75, "N13–Ga58": 2.13, "Ga58–O264": 2.15, "N73–O264": 1.3, "Ga89–O264": 2.03}, "broken_bonds_angstrom": {"N13–Hf230": 3.08, "Ga58–N73": 2.93, "N73–Ga89": 2.67, "Hf184–O233": 3.06, "Hf226–O233": 3.48}}, {"eV_higher": 2.13, "net_spin_moment_mu_B": 0, "new_bonds_angstrom": {"Ga49–O264": 1.98, "N64–O264": 1.34, "Ga78–O264": 1.97}, "broken_bonds_angstrom": {"Ga49–N64": 2.79, "N64–Ga78": 2.66}}, {"eV_higher": 2.3, "net_spin_moment_mu_B": 0, "new_bonds_angstrom": {"N64–O264": 1.35, "Ga78–O264": 1.94, "Ga79–O264": 1.96}, "broken_bonds_angstrom": {"N64–Ga78": 2.8, "N64–Ga79": 2.62}}]}}, {"charge": "+1", "formation_energy_eV": {"HSE06": 0.41, "HISS": -0.15, "r²SCAN": 0.77}, "in_HSE06": {"net_spin_moment_mu_B": 1, "atoms": [{"atom": "O264", "bonds_angstrom": {"Ga79": 2.006, "Ga49": 2.006, "Ga78": 2.029, "Ga82": 2.03}, "bond_angles_degrees": [103.1, 106.6, 109.8, 109.8, 113.5, 113.7], "iao_charge": -0.7}, {"atom": "N64", "bonds_angstrom": {"N94": 1.333, "Ga79": 1.86, "Ga109": 1.874}, "bond_angles_degrees": [108.7, 109.3, 141.8], "iao_charge": -0.46, "iao_charge_in_the_clean_stack": -0.85}, {"atom": "N94", "bonds_angstrom": {"N64": 1.333, "Ga110": 1.885, "Ga119": 1.899}, "bond_angles_degrees": [112.5, 112.7, 134.8], "iao_charge": -0.5, "iao_charge_in_the_clean_stack": -0.86}, {"atom": "Ga49", "bonds_angstrom": {"N33": 1.904, "N37": 1.905, "N34": 1.921, "O264": 2.006}, "bond_angles_degrees": [101.5, 103.8, 107.6, 112.2, 114.2, 116.0], "iao_charge": 0.9, "iao_charge_in_the_clean_stack": 0.85}, {"atom": "Ga78", "bonds_angstrom": {"N73": 1.91, "N63": 1.912, "N93": 1.938, "O264": 2.029}, "bond_angles_degrees": [103.3, 106.3, 109.0, 110.5, 113.7, 114.0], "iao_charge": 0.92, "iao_charge_in_the_clean_stack": 0.85}, {"atom": "Ga82", "bonds_angstrom": {"N68": 1.912, "N69": 1.914, "N97": 1.933, "O264": 2.03}, "bond_angles_degrees": [104.3, 107.8, 109.1, 111.1, 111.7, 112.6], "iao_charge": 0.92, "iao_charge_in_the_clean_stack": 0.86}, {"atom": "Ga79", "bonds_angstrom": {"N64": 1.86, "N65": 1.891, "N74": 1.91, "O264": 2.006}, "bond_angles_degrees": [88.1, 108.9, 112.5, 114.0, 114.1, 116.4], "iao_charge": 0.91, "iao_charge_in_the_clean_stack": 0.85}, {"atom": "Ga109", "bonds_angstrom": {"N64": 1.874, "N93": 1.912, "N97": 1.925, "N124": 1.946}, "bond_angles_degrees": [96.1, 98.3, 113.2, 113.9, 116.2, 117.0], "iao_charge": 0.86, "iao_charge_in_the_clean_stack": 0.85}], "new_bonds_angstrom": {"Ga49–O264": 2.01, "N64–N94": 1.33, "N64–Ga109": 1.87, "Ga78–O264": 2.03, "Ga79–O264": 2.01, "Ga82–O264": 2.03}, "broken_bonds_angstrom": {"Ga49–N64": 4.5, "N64–Ga78": 3.17, "N64–Ga82": 3.21, "Ga79–N94": 2.61, "N94–Ga109": 2.63}, "largest_move_of_a_host_atom_angstrom": {"within 5 Å": 2.52, "beyond": 0.29}, "hirshfeld_spins": {"N64": 0.39, "N94": 0.34}, "hyperfine_couplings_MHz": [{"atom": "Ga119", "isotope": "Ga-69", "isotropic": 102.4, "principal_values": [85.7, 86.8, 134.6]}, {"atom": "Ga110", "isotope": "Ga-69", "isotropic": 78.3, "principal_values": [63.8, 65.4, 105.6]}, {"atom": "N64", "isotope": "N-14", "isotropic": 17.5, "principal_values": [-6.9, -5.9, 65.1]}, {"atom": "Ga79", "isotope": "Ga-69", "isotropic": 43.7, "principal_values": [32.3, 34.3, 64.5]}], "localised_orbitals": [{"eV": 0.23, "spin": "up", "filling": 1.0, "share_on_the_near_atoms": 0.45, "largest_shares": {"N64": 0.35, "N94": 0.28, "N125": 0.05}}, {"eV": 0.47, "spin": "up", "filling": 1.0, "share_on_the_near_atoms": 0.37, "largest_shares": {"N94": 0.38, "N64": 0.25}}, {"eV": 0.89, "spin": "down", "filling": 1.0, "share_on_the_near_atoms": 0.41, "largest_shares": {"N94": 0.36, "N64": 0.3}}, {"eV": 2.81, "spin": "down", "filling": 0.0, "share_on_the_near_atoms": 0.47, "largest_shares": {"N64": 0.36, "N94": 0.3}}], "included_correction_for_periodic_images_eV": 0.09, "near_atoms_angstrom": {"N73": [0.18, 0.64, 0.76], "Ga58": [0.16, 0.6, -1.22], "Ga88": [-0.27, -1.15, 1.42], "N43": [-0.24, -1.2, -1.82], "Ga78": [1.94, 1.02, 1.4], "Ga89": [-1.12, 1.93, 1.42], "N70": [-2.02, -1.68, 0.76], "N61": [1.06, -2.42, 0.78], "N44": [-1.14, 1.9, -1.84], "Ga55": [-2.02, -1.67, -1.21], "N33": [1.92, 1.09, -1.87], "Ga46": [1.06, -2.45, -1.16], "N71": [-2.88, 1.39, 0.77], "N63": [3.29, -0.15, 0.73], "Ga56": [-2.89, 1.38, -1.19], "Ga48": [3.27, -0.16, -1.23], "O264": [2.45, 2.82, 0.62], "N74": [-0.68, 3.69, 0.71], "Ga49": [2.38, 2.87, -1.38], "N93": [1.97, 0.98, 3.34], "Ga79": [1.1, 4.2, 1.15], "N34": [1.08, 4.19, -1.89], "N64": [1.44, 3.76, 2.93], "Ga109": [2.54, 2.68, 4.0], "Ga82": [4.23, 3.42, 1.39], "Ga119": [-0.95, 3.68, 4.21], "N37": [4.16, 3.41, -1.81], "N65": [1.96, -5.47, 0.72], "N94": [0.68, 4.53, 3.71], "N68": [5.49, 2.13, 0.75], "N97": [4.21, 3.37, 3.32], "Ga110": [1.88, -5.24, 4.01], "N69": [4.59, 5.18, 0.74], "N124": [2.34, 2.89, 5.92]}}, "change of HSE06's formation energy in a cell of twice the area, eV": 0.0, "higher_forms_without_the_electronic_search": {"HSE06": [{"eV_higher": 0.06, "net_spin_moment_mu_B": 1, "new_bonds_angstrom": {"Ga58–O264": 1.99, "N73–N104": 1.34, "N73–Ga118": 1.87, "Ga78–O264": 2.01, "Ga88–O264": 2.0, "Ga89–O264": 2.08}, "broken_bonds_angstrom": {"Ga58–N73": 4.51, "N73–Ga78": 3.18, "N73–Ga88": 3.16, "N104–Ga118": 2.87}}], "r²SCAN": [{"eV_higher": 0.06, "net_spin_moment_mu_B": 1, "new_bonds_angstrom": {"Ga58–O264": 1.99, "N73–N104": 1.36, "N73–Ga118": 1.87, "Ga78–O264": 2.01, "Ga88–O264": 2.01, "Ga89–O264": 2.08}, "broken_bonds_angstrom": {"Ga58–N73": 4.52, "N73–Ga78": 3.17, "N73–Ga88": 3.16, "N104–Ga118": 2.88}}, {"eV_higher": 0.12, "net_spin_moment_mu_B": 1, "new_bonds_angstrom": {"Ga49–O264": 2.07, "N64–N94": 1.34, "N64–Ga109": 1.88, "N64–Ga119": 1.92, "Ga78–O264": 2.03, "Ga79–O264": 1.99, "Ga82–O264": 2.02}, "broken_bonds_angstrom": {"Ga49–N64": 5.63, "N64–Ga78": 3.89, "N64–Ga79": 2.88, "N64–Ga82": 4.17, "N94–Ga109": 2.61, "N94–Ga119": 2.67}}, {"eV_higher": 0.28, "net_spin_moment_mu_B": 1, "new_bonds_angstrom": {"Ga58–O264": 1.98, "N73–O264": 1.35, "Ga89–O264": 1.96}, "broken_bonds_angstrom": {"Ga58–N73": 2.8, "N73–Ga89": 2.66}}, {"eV_higher": 0.31, "net_spin_moment_mu_B": 1, "new_bonds_angstrom": {"Ga58–O264": 1.98, "N73–O264": 1.35, "Ga88–O264": 1.96}, "broken_bonds_angstrom": {"Ga58–N73": 2.81, "N73–Ga88": 2.64}}, {"eV_higher": 0.44, "net_spin_moment_mu_B": 1, "new_bonds_angstrom": {"N73–O264": 1.36, "Ga78–O264": 1.94, "Ga89–O264": 1.94}, "broken_bonds_angstrom": {"N73–Ga78": 2.72, "N73–Ga89": 2.71}}]}}, {"charge": "0", "formation_energy_eV": {"HSE06": 1.73, "HISS": 1.63, "r²SCAN": 1.59}, "in_HSE06": {"net_spin_moment_mu_B": 0, "atoms": [{"atom": "O264", "bonds_angstrom": {"N73": 1.434, "Ga58": 1.822, "Ga88": 1.998}, "bond_angles_degrees": [70.4, 132.6, 157.0], "iao_charge": -0.52}, {"atom": "Ga58", "bonds_angstrom": {"O264": 1.822, "N33": 1.916, "N44": 1.92, "N43": 1.943}, "bond_angles_degrees": [81.3, 104.9, 105.2, 114.6, 118.4, 122.6], "iao_charge": 0.91, "iao_charge_in_the_clean_stack": 0.85}, {"atom": "N73", "bonds_angstrom": {"O264": 1.434, "Ga78": 1.902, "Ga89": 1.902, "Ga88": 2.032}, "bond_angles_degrees": [67.9, 110.2, 110.6, 116.5, 117.4, 121.0], "iao_charge": -0.53, "iao_charge_in_the_clean_stack": -0.85}], "new_bonds_angstrom": {"Ga58–O264": 1.82, "N73–O264": 1.43, "Ga88–O264": 2.0}, "broken_bonds_angstrom": {"Ga58–N73": 2.99}, "largest_move_of_a_host_atom_angstrom": {"within 5 Å": 0.55, "beyond": 0.13}, "included_correction_for_periodic_images_eV": 0.0, "near_atoms_angstrom": {"O264": [0.0, 0.0, 0.0], "N73": [0.18, 0.69, 1.25], "Ga58": [0.13, 0.54, -1.74], "Ga88": [-0.3, -1.27, 1.51], "N43": [-0.28, -1.34, -2.04], "Ga89": [-1.2, 1.97, 1.5], "Ga78": [2.01, 1.16, 1.49], "N70": [-2.04, -1.71, 0.78], "N61": [1.04, -2.48, 0.8], "Ga55": [-2.0, -1.68, -1.2], "Ga46": [1.03, -2.45, -1.16], "N33": [1.94, 1.12, -1.94], "N44": [-1.18, 1.93, -1.93], "N71": [-2.9, 1.38, 0.77], "N63": [3.25, -0.14, 0.75], "Ga56": [-2.89, 1.37, -1.19], "Ga48": [3.23, -0.15, -1.22]}}, "change of HSE06's formation energy in a cell of twice the area, eV": -0.01, "higher_forms_without_the_electronic_search": {"r²SCAN": [{"eV_higher": 0.05, "net_spin_moment_mu_B": 0, "new_bonds_angstrom": {"Ga49–O264": 1.81, "N64–O264": 1.46, "Ga78–O264": 1.98}, "broken_bonds_angstrom": {"Ga49–N64": 2.99}}, {"eV_higher": 0.24, "net_spin_moment_mu_B": 0, "new_bonds_angstrom": {"Ga49–O264": 1.88, "N64–O264": 1.45, "Ga79–O264": 1.85}, "broken_bonds_angstrom": {"Ga49–N64": 2.4, "N64–Ga79": 2.87}}, {"eV_higher": 0.31, "net_spin_moment_mu_B": 0, "new_bonds_angstrom": {"Ga49–O264": 1.87, "N64–O264": 1.44, "Ga78–O264": 1.85}, "broken_bonds_angstrom": {"Ga49–N64": 2.48, "N64–Ga78": 2.81}}, {"eV_higher": 0.71, "net_spin_moment_mu_B": 0, "new_bonds_angstrom": {"Ga49–O264": 1.99, "N64–N93": 1.46, "N64–Ga109": 1.83, "Ga78–O264": 2.04, "Ga79–O264": 2.03, "Ga82–O264": 2.03, "N93–Ga138": 2.17}, "broken_bonds_angstrom": {"Ga49–N64": 4.5, "N64–Ga79": 3.13, "N64–Ga82": 3.2, "Ga78–N93": 2.79, "N93–Ga109": 2.55}}, {"eV_higher": 0.77, "net_spin_moment_mu_B": 0, "new_bonds_angstrom": {"Ga49–O264": 1.99, "N64–N94": 1.45, "N64–Ga109": 1.82, "Ga78–O264": 2.02, "Ga79–O264": 2.05, "Ga82–O264": 2.03, "N94–Ga139": 2.29}, "broken_bonds_angstrom": {"Ga49–N64": 4.49, "N64–Ga78": 3.09, "N64–Ga82": 3.21, "Ga79–N94": 2.75, "N94–Ga109": 2.54}}, {"eV_higher": 0.85, "net_spin_moment_mu_B": 0, "new_bonds_angstrom": {"Ga58–O264": 1.94, "N73–N104": 1.46, "N73–Ga118": 1.81, "Ga78–O264": 1.97, "Ga88–O264": 1.97, "Ga89–O264": 2.28}, "broken_bonds_angstrom": {"Ga58–N73": 4.41, "N73–Ga78": 3.01, "N73–Ga88": 3.04, "N104–Ga118": 2.87}}]}}], "to_add_to_HSE06's_formation_energies_eV": {"with O from amorphous HfO₂ that is in equilibrium with the element Hf": 5.2}, "agreement_of_the_functionals": {"formation_energies_of_one_sign": "2 of 3"}, "run_times": ["r²SCAN relaxation in our DFT code (263 atoms): 176 s on 16 vCPUs (AMD EPYC).", "search of the defect's forms with the learned potential PET-MAD, 2 runs (264 atoms): 326 to 364 s each on 16 vCPUs (AMD EPYC).", "r²SCAN single point with a search for lower states in our DFT code (263 atoms): 182 s on 32 vCPUs (AMD EPYC).", "r²SCAN rough single points on the proposed forms in our DFT code, 7 runs (264 atoms): 226 to 293 s each on 16 vCPUs (AMD EPYC 9755, Intel Xeon 6975P-C).", "r²SCAN relaxation in our DFT code, 36 runs (263 to 264 atoms): 14 to 31 s each on one H100.", "relaxations with a learned potential, and not DFT, 6 runs (264 atoms): 8 to 13 s each on one shared H100.", "r²SCAN single point with a search for lower states in our DFT code, 3 runs (264 atoms): 17 to 29 s each on one H100.", "HSE06 relaxation in our DFT code, 2 runs (263 to 526 atoms): 33 to 49 s each on one H200.", "HSE06 single point with a search for lower states in our DFT code (263 atoms): 1,140 s on 32 vCPUs (AMD EPYC).", "HSE06 relaxation in our DFT code, 8 runs (264 to 527 atoms): 25 to 152 s each on one H100.", "HSE06 single point with a search for lower states in our DFT code, 7 runs (264 atoms): 60 to 123 s each on one H100.", "HISS single point with a search for lower states in our DFT code, 3 runs (264 atoms): 77 to 141 s each on one H100.", "HISS single point with a search for lower states in our DFT code (263 atoms): 1,463 s on 32 vCPUs (AMD EPYC).", "TASK single point with a search for lower states in our DFT code, 3 runs (264 atoms): 18 to 30 s each on one H100.", "TASK single point with a search for lower states in our DFT code (263 atoms): 170 s on 32 vCPUs (AMD EPYC)."]}